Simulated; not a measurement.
{"formula": "TaNbSb4", "space_group": "Cm", "property": "orbital make-up of the electronic states", "method": {"name": "r²SCAN, with Löwdin's projections of the states", "program": "our DFT code", "known_error": "In our tests on 61 crystals, our DFT code and VASP agreed within 0.05 eV on a centre and 1 point on a share nine times in ten, but another choice of orbitals often changes a share by 10 to 60% of itself, and typically moves a centre by 0.1 eV, or by 0.3 for an early metal's d and 0.7 for a metal's p."}, "notes": ["Our DFT code projects the states on free atoms' orbitals, made orthogonal by Löwdin's method, and our own script averages over energy, so counts and shares are approximate.", "A shell's centre is the mean energy of the middle 80% of its filled states, over all its element's atoms, and its marks are the means around their 10% and 90% points. Its count includes its share of the bonds, so a formally empty shell has one too.", "Energies are from the Fermi level, and states are counted down to −17 eV. A shell may have gaps between its marks, so its centre is a mean and needn't be a level. Weight in a distant band can pull a mark far out, and the centre too.", "Densities of states are of both spins, and are converged to about 5%, except beside narrow peaks and in dips. Those at the Fermi level are averaged over about 0.1 eV, so beside a steep edge they take in its tail.", "The rest of the states lies in shells that aren't named, such as most elements' outer s, or in no orbital, as between the atoms. Most metals' empty p shells aren't projected on, so their neighbours' counts and shares take in part of that weight.", "These states are calculated without spin–orbit coupling, which would split Sb 5p and Ta 5d."], "values": {"filled_shells": {"Ta 5d": {"electrons_per_atom": 4.2, "centre_eV": -2.38, "lower_mark_eV": -6.8, "upper_mark_eV": -0.8}, "Nb 4d": {"electrons_per_atom": 4.5, "centre_eV": -2.31, "lower_mark_eV": -6.6, "upper_mark_eV": -0.8}, "Sb 5s": {"electrons_per_atom": 1.6, "centre_eV": -9.59, "lower_mark_eV": -11.8, "upper_mark_eV": -5.0}, "Sb 5p": {"electrons_per_atom": 3.3, "centre_eV": -3.3, "lower_mark_eV": -7.1, "upper_mark_eV": -1.2}}, "states_at_the_fermi_level_per_eV_per_atom": 0.11, "mean_states_per_eV_per_atom_in_ranges_from_the_fermi_level": {"−1.5 to 0 eV": 0.55, "−0.3 to 0 eV": 0.14, "0 to 0.3 eV": 0.13, "0 to 1.5 eV": 0.46}, "shares_at_the_fermi_level_percent": {"Nb 4d": 33, "Ta 5d": 33, "Sb 5p": 28, "Sb 5s": 4, "the rest": 2}, "states_at_the_fermi_level_per_eV_per_atom_of_its_element": {"Ta 5d": 0.23, "Nb 4d": 0.23, "Sb 5s": 0.006, "Sb 5p": 0.048}}, "structure": {"cell": {"a": 10.278, "b": 3.683, "c": 8.379, "beta": 120.27}, "sites": [["Ta", "2a", 0, 0, 0], ["Nb", "2a", 0.303, 0, 0.3801], ["Sb", "2a", 0.0031, 0, 0.6558], ["Sb", "2a", 0.3003, 0, 0.7257], ["Sb", "2a", 0.5562, 0, 0.2995], ["Sb", "2a", 0.7469, 0, 0.0803]], "relaxed_in": "r²SCAN", "starting_structure": "a calculated one from the Open Quantum Materials Database"}, "ground_state": {"method": "r²SCAN", "program": "our DFT code", "energy_above_hull_meV_per_atom": 0, "magnetic_order": "none"}, "notes_on_the_results": {"notes": ["Within 1.5 eV of the Fermi level the density of states, per eV and atom and averaged over about 0.1 eV, is highest (1.06) at the lower end of that range. Within 1.5 eV of the Fermi level it is lowest (0.10) at +0.05 eV."]}, "run_times": {"this_property": ["Our DFT code, r²SCAN single point with density of states (6 atoms, 11×11×11 k-mesh, 20×20×20 k-mesh for the density of states): 2.1 min on 16 vCPUs (AMD EPYC)."]}}